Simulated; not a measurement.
{"formula": "PaPu2O8", "space_group": "P1", "property": "magnetic ground state among collinear orders", "method": {"name": "r²SCAN", "program": "dft", "known_error": "On compounds of Ce, Yb and the actinides in our tests, it told rightly whether a magnet has a net moment or is an antiferromagnet in 29 of 41, and gave moments to 30 of 43 that have no magnetic order."}, "notes": ["The moments are spins alone, and a site's is that within a sphere whose radius is about 0.4 of its atom's shortest bond.", "A label such as Pu1 counts that element's sites, in the structure's order.", "The values with spin–orbit coupling rest on a further run, with no atom moved and the spins started along c. All the others leave it out. A small change in an actinide's spin doesn't show that the coupling matters little.", "Few compounds of Pa have been made, so a missing competing phase is likelier than usual.", "A partly filled 5f shell has several states in r²SCAN, and a calculation can end in one that is up to 0.1 eV per atom above the lowest, with another gap and another ranking of the magnetic orders.", "The moments on plutonium are the spins alone, without the orbital moment, which opposes the spin and is usually as large or larger. The real moments on plutonium, and their order, may be quite different, or they may vanish.", "r²SCAN puts the filled 5f levels of plutonium too high and the empty ones too low, so the real gap may be much wider than r²SCAN's, as it was by 1.5 to 2 eV in our tests of three dioxides.", "The ground state's two gaps alone don't show whether spin–orbit coupling has inverted the bands.", "With spin–orbit coupling a gap in r²SCAN is usually too narrow, unless the bands are inverted, so it needn't be nearer the real one than the gap without."], "caution": "Some of these results are doubtful; see the notes after them.", "structure": {"cell": {"a": 4.159, "b": 5.735, "c": 7.957, "alpha": 97.28, "beta": 91.98, "gamma": 109.3}, "sites": [["Pa", "1a", 0, 0, 0], ["Pu", "1a", 0.3839, 0.6996, 0.308], ["Pu", "1a", 0.7651, 0.3903, 0.6249], ["O", "1a", 0.2324, 0.4005, 0.1531], ["O", "1a", 0.2691, 0.4104, 0.5938], ["O", "1a", 0.481, 0.941, 0.0565], ["O", "1a", 0.535, -0.0071, 0.46], ["O", "1a", 0.7351, 0.2341, 0.8158], ["O", "1a", 0.8181, 0.5487, 0.432], ["O", "1a", 0.9115, 0.7497, 0.7866], ["O", "1a", 0.9303, 0.8133, 0.2065]], "relaxed_in": "r²SCAN", "starting_structure": "a calculated one from the Alexandria database"}, "values": {"magnetic_order": "ferromagnetic", "kind_of_order_is_decided_in_this_method": false, "net_moment_μB_per_formula_unit": 5.0, "magnetisation_T": 0.33, "site_moments_μB": {"Pu1": 2.55, "Pu2": 1.79, "O1": -0.13, "O2": -0.09, "O4": -0.15, "O5": -0.1, "O6": -0.1}, "with_spin_orbit": {"sizes_of_spin_moments_μB": {"Pu": {"from": 1.65, "to": 2.41}, "O": {"from": 0.01, "to": 0.13}}, "net_spin_moment_μB_per_formula_unit": 4.76}, "without_it_on_the_same_k_points": {"sizes_of_spin_moments_μB": {"Pu": {"from": 1.79, "to": 2.55}, "O": {"from": 0.01, "to": 0.15}}, "net_spin_moment_μB_per_formula_unit": 5.0}, "list_of_orders": [{"order": "spins opposed in none of the Pu1–Pu2 pairs at 3.84 Å, none of the Pu2–Pu2 pairs at 4.16 Å, all of the Pu1–Pu2 pairs at 4.20 Å and none at 5.74 Å", "energy_meV_per_magnetic_atom": -0.1}, {"order": "parallel spins", "energy_meV_per_magnetic_atom": 0}, {"order": "spins opposed in none of the Pu1–Pu2 pairs at 3.84 Å, none of the Pu2–Pu2 pairs at 4.16 Å, none of the Pu1–Pu2 pairs at 4.20 Å and all at 5.74 Å", "energy_meV_per_magnetic_atom": 0.0}, {"order": "spins opposed in half of the Pu1–Pu2 pairs at 3.84 Å, all of the Pu2–Pu2 pairs at 4.16 Å, all of the Pu1–Pu2 pairs at 4.20 Å and none at 5.74 Å", "energy_meV_per_magnetic_atom": 7.2}]}, "ground_state": {"method": "r²SCAN", "program": "dft", "energy_above_hull_meV_per_atom": 110}, "notes_on_the_results": {"notes": ["By their coarse meshes of k-points, the list's energies can be several meV off.", "The magnetic order is undecided, since the lowest states are too close to rank with confidence. One of them has opposed spins and no net moment, and the values are for another. The pairs that O bridges at over 140° are Pu–O–Pu at 4.16 Å (164°) and 4.20 Å (173°).", "No state is clearly lower than this one, of those found from 18 collinear starts. The list's distances and energies, per Pu, are from rougher runs with fewer k-points, on the structure relaxed from parallel spins. With the full k-points, and relaxed only where that promised a gain, the best other state lies 0.1 meV per Pu lower. That is so slight that parallel spins are shown by convention. The gap depends on the order: in r²SCAN and on the same k-points, another state, with opposed spins and no net moment, has a gap that is 0.05 eV wider. In the rougher runs, an opposed order at +3.3 meV per Pu has a gap in r²SCAN that is 0.21 eV wider than parallel spins'. The list leaves out further states, from +0.2 up."]}}